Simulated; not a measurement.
{"material": "amorphous Hf₆₁Ta₃₁Ba₈ oxide", "nominal_atomic_percent": {"Ba": 2.6, "Hf": 19.84, "O": 67.48, "Ta": 10.08}, "how_its_cells_were_made": "The learned potential PET-MAD-S 1.6 cooled 6 melts of about 100 atoms (starting temperature 4400 to 4500 K) at 97 to 99 K/ps, with its pressure corrected to DFT's, to 45% of their starting temperature, and then to 300 K in a few ps. VASP, in r²SCAN+rVV10 without spin, then relaxed each glass's atoms and volume at 0 K. Springs kept the hot anions from pairing. So fast a quench leaves more disorder than a real glass has, and the composition may really crystallise or unmix.", "cell": "Number 5 of 6. One cell's values scatter about the glass's.", "atoms_in_the_cell": {"Ba": 2, "Hf": 20, "O": 67, "Ta": 10}, "structure": {"method": "A learned potential's quench, last relaxed in r²SCAN+rVV10 by our DFT code.", "cubic_cell_side_angstrom": 10.871, "positions_angstrom": {"Ba": [[0.6, 9.38, 7.57], [7.76, 9.17, 9.17]], "Hf": [[5.39, 1.5, 10.32], [2.12, 0.92, 10.33], [7.93, 10.54, 5.0], [3.5, 10.38, 2.05], [1.22, 4.78, 3.57], [2.94, 1.65, 7.2], [6.79, 2.75, 3.07], [9.86, 3.13, 0.9], [8.92, 5.21, 3.17], [10.49, 10.67, 1.23], [4.01, 7.01, 1.72], [5.2, 5.4, 10.07], [2.36, 5.66, 7.57], [7.68, 3.68, 9.09], [2.14, 4.34, 10.61], [6.25, 1.68, 6.77], [10.48, 6.53, 5.83], [8.99, 3.45, 6.03], [6.99, 10.63, 1.61], [6.81, 6.01, 6.72]], "O": [[4.7, 5.56, 6.41], [7.98, 9.28, 3.29], [2.82, 7.4, 8.65], [9.46, 3.16, 8.01], [1.84, 6.03, 5.53], [10.39, 4.59, 4.95], [8.01, 1.63, 5.73], [7.2, 0.78, 3.49], [4.91, 7.37, 10.48], [2.51, 3.63, 6.51], [9.97, 10.56, 4.41], [6.79, 5.61, 8.82], [10.53, 6.57, 3.71], [7.92, 3.94, 4.35], [0.03, 9.02, 2.3], [5.32, 3.91, 2.44], [6.85, 6.47, 4.72], [3.47, 2.61, 0.32], [3.79, 1.38, 2.86], [8.12, 3.83, 1.84], [0.95, 5.98, 0.05], [4.5, 0.37, 6.5], [9.26, 4.83, 10.13], [1.98, 4.01, 1.82], [9.94, 7.74, 9.53], [5.45, 9.47, 2.23], [1.07, 2.62, 3.79], [0.75, 2.77, 10.65], [4.83, 9.46, 8.55], [1.12, 4.65, 8.78], [8.87, 2.19, 10.23], [2.16, 9.93, 9.44], [6.34, 7.85, 7.18], [2.63, 9.42, 3.57], [3.59, 8.44, 6.07], [8.69, 10.0, 0.8], [6.9, 10.52, 6.82], [7.12, 3.76, 7.03], [9.46, 0.18, 7.96], [2.3, 6.55, 2.97], [6.67, 1.81, 8.7], [0.46, 6.65, 7.65], [5.58, 2.79, 4.86], [6.4, 10.69, 10.57], [10.49, 2.03, 5.95], [6.08, 3.62, 10.37], [8.84, 5.65, 6.69], [4.49, 7.43, 3.72], [0.01, 0.28, 10.22], [6.03, 6.78, 1.88], [9.94, 1.51, 2.03], [6.12, 9.24, 4.87], [10.52, 4.56, 2.21], [3.08, 8.58, 0.87], [1.2, 1.47, 8.31], [1.68, 0.27, 1.38], [8.42, 7.11, 2.73], [3.81, 5.25, 0.77], [3.68, 1.44, 9.01], [3.95, 0.04, 0.14], [6.23, 1.66, 1.36], [3.61, 4.83, 9.06], [3.22, 4.09, 3.97], [0.77, 8.3, 5.05], [1.85, 0.53, 5.78], [9.2, 8.18, 5.52], [4.62, 2.85, 7.14]], "Ta": [[10.6, 6.05, 9.53], [0.49, 1.13, 4.67], [6.49, 7.78, 3.41], [3.66, 3.11, 2.21], [2.59, 7.82, 4.5], [9.79, 8.39, 3.62], [5.21, 9.36, 6.6], [4.24, 3.95, 5.6], [3.6, 8.71, 9.77], [10.2, 1.56, 8.84]]}}, "density": {"method": "The volume that VASP's r²SCAN+rVV10 gave after the learned potential's quench.", "known_error": "It was 4% from the measured density (root mean square) in 45 oxide glasses and dense films.", "g_per_cm3": 8.69}, "thermal_conductivity": {"method": "Calculated by the harmonic theory of Allen and Feldman, in r²SCAN+rVV10 without spin, by our plane-wave PAW DFT code. That relaxed the cell's atoms again at its volume, to 0.003 eV/Å, and found its force constants by perturbation theory, at 500 eV and Γ. They were interpolated to 4×4×4 wavevectors, with the long-ranged forces of the Born charges. A mode's diffusivity sums its couplings to the others by the heat flux, and we gave that sum's delta function a Gaussian's standard deviation of 1.1 meV, which is four spacings of the lower half of the modes. The modes have Bose–Einstein statistics, and the structure is frozen at every temperature. Anharmonicity, the long free paths of sound waves, any electrons' heat and a film's interfaces are left out.", "known_error": "It usually reads low, and it failed its check on films. For about 55 bulk oxide glasses at room temperature, it gave a median 0.8 of the measured value, and 0.65 to 1.1 for eight in ten. About a quarter of those were measured as diffusivities, which we multiplied by our own heat capacities. For 19 oxide and nitride films the median was 0.8 too, but that range was 0.5 to 1.6, and it predicted the changes between one laboratory's films no better than assuming none. In–Zn and In–Ga–Zn oxides read 0.45 to 0.75, and no oxide of Hf or Zr could be checked. Other temperatures are nearly unchecked, and the cold values can be much lower still, as Si₃N₄'s was at 100 K.", "cautions": ["Some of these results are doubtful; see the notes after them."], "at_300_k_w_per_m_k": 0.731, "along_x_y_and_z_at_300_k_w_per_m_k": [0.757, 0.711, 0.725], "by_temperature_w_per_m_k": {"100 K": 0.364, "150 K": 0.495, "200 K": 0.597, "250 K": 0.674, "300 K": 0.731, "400 K": 0.804, "500 K": 0.845, "600 K": 0.87}, "notes_on_the_results": {"cautions": ["In this cell, some interpolated modes away from Γ are imaginary, and are left out."]}}, "dielectric_response": {"method": "Perturbation theory in r²SCAN+rVV10 by our DFT code, on a shifted 2×2×2 mesh, with the ions' part from the harmonic modes at Γ. One soft mode can dominate that part in a cell.", "known_error": "These weren't themselves checked against measurements. In 356 oxide cells both constants were a median 2% above those of a method in VASP, whose static constant erred by about 25% against measured oxides. That one was 1.6 to 1.8 times too high for five of nine films with much La or Zr, and only 0.4 to 0.6 of the four highest measured constants, those of Nb₂O₅, SrTa₂O₆, LaLuO₃ and a bismuth borate.", "electronic_dielectric_constant": 4.27, "static_dielectric_constant": 18.0, "mean_born_charges_e": {"Ba": 2.92, "Hf": 4.99, "O": -2.42, "Ta": 5.64}}, "run_times": ["r²SCAN+rVV10 relaxation, perturbation theory with a field and Allen–Feldman sums in our DFT code (99 atoms): 871 s on 16 vCPUs (Intel Xeon)."]}